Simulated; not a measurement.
{"formula": "KCu7CdO2(SeO3)2Cl9", "space_group": "P6_3/mmc", "property": "electric field gradients and quadrupole couplings", "method": {"name": "r²SCAN+U (U = 3 eV on Cu)", "program": "dft", "known_error": "In our tests on 74 crystals, none a known magnet or with a U, 83 quadrupole couplings lay typically 10% from the measured ones, but small ones can be far off, and in four salts with nearly degenerate d orbitals Fe's Mössbauer splittings were mostly 1.6 to 3 times too large."}, "notes": ["The gradients are for atoms at rest. Vzz is the tensor's principal value of largest size. A coupling is the size of eQVzz/h, for the isotope's tabulated quadrupole moment Q (Stone, IAEA, INDC(NDS)-0833, 2021). A site's number counts its element's sites in the structure's order.", "The remaining notes are on the crystal's structure and ground state.", "In our tests on five chlorides and bromides, the gap in r²SCAN with a U was up to 1.5 eV too narrow.", "r²SCAN+U can choose the wrong magnetic order, or give one to a crystal that really has none."], "caution": "The crystal's structure or ground state is in some doubt; see the notes after the results.", "values": {"sites": {"K": {"Vzz_1e21_V_per_m2": -1.34, "asymmetry": 0.05, "isotope": "39K", "quadrupole_coupling_size_MHz": 1.96, "highest_NQR_line_MHz": 0.98}, "Cu1": {"Vzz_1e21_V_per_m2": 15.6, "asymmetry": 0.02, "Vzz_axis": "along c (towards a neighbouring O)", "isotope": "63Cu", "quadrupole_coupling_size_MHz": 82.9, "highest_NQR_line_MHz": 41.5}, "Cu2": {"Vzz_1e21_V_per_m2": 17.3, "asymmetry": 0.07, "Vzz_axis": "towards a neighbouring O", "isotope": "63Cu", "quadrupole_coupling_size_MHz": 92.1, "highest_NQR_line_MHz": 46.1}, "Cd": {"Vzz_1e21_V_per_m2": 1.6, "asymmetry": 0.03}, "O1": {"Vzz_1e21_V_per_m2": 1.03, "asymmetry": 0.65, "isotope": "17O", "quadrupole_coupling_size_MHz": 0.635, "highest_NQR_line_MHz": 0.178}, "O2": {"Vzz_1e21_V_per_m2": 14.0, "asymmetry": 0.66, "isotope": "17O", "quadrupole_coupling_size_MHz": 8.64, "highest_NQR_line_MHz": 2.42}, "Se": {"Vzz_1e21_V_per_m2": -34.6, "asymmetry": 0.0}, "Cl1": {"Vzz_1e21_V_per_m2": -11.6, "asymmetry": 0.32, "isotope": "35Cl", "quadrupole_coupling_size_MHz": 22.9, "highest_NQR_line_MHz": 11.7}, "Cl2": {"Vzz_1e21_V_per_m2": 7.9, "asymmetry": 0.55, "isotope": "35Cl", "quadrupole_coupling_size_MHz": 15.6, "highest_NQR_line_MHz": 8.19}}}, "structure": {"cell": {"a": 8.792, "c": 15.595}, "sites": [["K", "2b", 0, 0, 0.25], ["Cu", "2c", "1/3", "2/3", 0.25], ["Cu", "12k", 0.4525, 0.905, 0.0913], ["Cd", "2a", 0, 0, 0], ["O", "4f", "1/3", "2/3", 0.1267], ["O", "12k", 0.4311, 0.8622, 0.5456], ["Se", "4f", "1/3", "2/3", 0.5988], ["Cl", "6h", 0.4927, 0.9854, 0.25], ["Cl", "12k", 0.1395, 0.279, 0.0997]], "relaxed_in": "r²SCAN+U (U = 3 eV on Cu)", "starting_structure": "a measured one from the Crystallography Open Database"}, "ground_state": {"method": "r²SCAN+U", "program": "dft", "energy_above_hull_meV_per_atom": 5, "magnetic_order": "antiferromagnetic"}, "notes_on_the_results": {"notes": ["By Löwdin's projections, Cu1's d orbitals hold 9.32 electrons, and dxy + dx²−y² − (dxz + dyz)/2 − dz² is +0.65, with z along the axis of Vzz; Cu2's d orbitals hold 9.27 electrons, and dxy + dx²−y² − (dxz + dyz)/2 − dz² is +0.68, with z along the axis of Vzz. These counts move charge from anions to cations, so they compare only between sites with like neighbours, and to about 0.03 electron. A positive imbalance makes Vzz more positive, but uneven p orbitals, which aren't counted, often outweigh it.", "The gradients are those of the magnetic state, whose order, uneven filling of the orbitals or slight distortion can give a site a gradient or an asymmetry that the structure's symmetry forbids. Where it makes a site's atoms differ, the largest is given. Vzz runs from +0.54 to +1.60 at Cd, from +0.92 to +1.03 at O1 and from +7.61 to +7.90 at Cl2. An NQR line leaves out the hyperfine field of that order, which would split it.", "The remaining notes are on the crystal's structure and ground state.", "In its magnetic order, a distortion strains the crystal by up to 0.3% and shifts atoms by up to 0.03 Å, which is averaged out in the structure that is given.", "The electrons with a U may settle in several states, and this is the lowest that a search found in this cell."]}, "run_times": {"this_property": ["r²SCAN+U single point with electric field gradients (56 atoms, 50 k-points, spin-polarised): 10 min on 16 vCPUs (Intel Xeon).", "r²SCAN+U single point (56 atoms, 50 k-points, spin-polarised): 15 min on 16 vCPUs (Intel Xeon).", "Together these used 6.7 vCPU-hours."]}}